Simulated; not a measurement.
{"property": "formation energy and charge levels of a defect in a 2D semiconductor or insulator", "host": "monolayer MoS₂ (2H)", "formula": "MoS2", "defect": "an adatom of Ge", "symbol": "Ge_ad", "series": ["Adatoms on monolayer MoS₂, with what is put in changing", "Monolayers with Ge as an adatom, with the host changing"], "method": "Plane-wave PAW DFT in our DFT code, on a free-standing monolayer that repeats only in its plane, with no symmetry and no vibrations. r²SCAN+rVV10 made 90 rough relaxations in a cell of 48 sites at one k-point, from different sites, remade bonds, random moves and net spins, and from the lowest neutral shapes among 120 relaxations in the learned potential PET-MAD and in another. r²SCAN+rVV10 relaxed the lowest few at each charge in the main cell of 108 sites at Γ, and HSE06, which has no dispersion here, relaxed the lowest few of those, and each charge's shape at the next. r²SCAN+rVV10 also tried HSE06's lowest. rev-vdW-DF2 relaxed only r²SCAN+rVV10's lowest, or failing that HSE06's. Each of these three functionals has its own lattice, which is held. Forces were brought under 0.025 eV/Å. The charges from −2 to +2 were tried. The screened hybrid is a single point on HSE06's structure. It is r²SCAN with a share of exact exchange that follows the sheet's calculated screening, from 6% at short range to 100% at long range. Spin–orbit coupling is only in the values that name it, which are single points with any moment along the normal. Each listed charge's lowest state in the main cell was tested by our DFT code's search for lower electronic states. A charged cell is corrected to a lone defect by our own form of the dielectric-slab correction (after Komsa and others, Phys. Rev. X 4, 031044), with r²SCAN+rVV10's static polarisabilities and the far atoms' potentials.", "lab_check_and_known_error": "This kind missed its lab check for levels, sites and ionisation energies, and passed it for the type of doping. The levels were measured by tunnelling in Mo and W dichalcogenides on substrates, while these sheets are free, and are themselves uncertain by 0.1 to 0.35 eV. With spin–orbit shifts added, HSE06's one-electron levels missed 21 measured depths by 0.30 eV on average (14% of the gap, against a mark of 10%), mostly by being shallower, and ordered 87% of clearly different pairs rightly. Its charge transition levels missed 12 by 0.29 eV (15%), the screened hybrid's by 0.27 (14%), and both ordered only 55% rightly. HSE06 had the measured type of doping in 24 of 26 cases, and the site, shape or spin in 10 of 14, some of them measured on thicker crystals, and two hosts' ionisation energies missed by 3% on average. Before doubtful measurements were set aside those were 25 of 29, 10 of 15 and, for three hosts, 6%. No formation energy was checked against a measurement. In r²SCAN+rVV10, and mostly in Mo and W dichalcogenides, a cell about twice as large moved formation energies and levels by 0.02 eV on average (under 1% of the mean energy or gap), though a shallow carrier's can move by 0.2. In that functional VASP repeated 49 formation energies to 0.02 eV on average (0.7% of their mean size), and 99 levels to under 0.01 eV (0.3% of the gap). In 59 cases from across this kind, a search with three times the starts found an HSE06 state that was over 0.1 eV lower (4% of a typical gap) at 10 of 195 charges, by up to 0.85 eV, though at none in a Mo or W dichalcogenide.", "definitions": "A defect counts as named while its guests stay near their sites and no other atom leaves its own by most of a bond. Other defects of the same atoms, such as swaps, weren't searched in full. Charge transition levels are thermodynamic, between the lowest shapes and spins found at each charge, and include the weakly screened energy of charging a sheet in vacuum. Of the band gaps, only the screened hybrid's and G₀W₀'s have that energy too, so a level just beyond another method's edge (a negative depth) can be inside a free sheet's gap. The screened hybrid's depths can be a few tenths of an eV too large, as its gap is mostly wider than G₀W₀'s and lacks spin–orbit coupling. A substrate or a dielectric would narrow the gap, and make donors and acceptors shallower. A carrier spreads over the cell if its mean weight on the outer half of the atoms is over 60% of that on all. A charge that is only such a carrier isn't counted, and a method that doesn't hold a charge has no value for its levels. A defect that is positive at mid-gap acts as a donor, and one that is negative as an acceptor, while a neutral one may still be a deep trap. There two charges are given where a level lies within 0.1 eV, and a neutral defect's spread carrier counts as given up. The screening length is 2π times the in-plane polarisability. One-electron levels are Kohn–Sham eigenvalues above that method's valence band, aligned by the far atoms with no charge correction. They're among the ten bands on either side of the last filled one, less those that spread over the cell. Without spin or spin–orbit coupling each holds two electrons. HSE06's solid reservoirs have r²SCAN+rVV10's cells, which are scaled to its own minimum unless they hold layers, chains or molecules. In a limit that is rich in one of the host's elements, the monolayer sets the other's, and no further compound is considered. A method in which the monolayer is unstable against its elements has no such limits. Heights count from the bent sheet, and nearest atoms are in Å from the defect's middle, with z along the normal. Moments are Hirshfeld's. A small v is a vacancy.", "notes": ["At the charge -2, HSE06 didn't hold a further electron at the defect."], "host_values": {"lattice_constants_Å": {"HSE06": [3.15], "r²SCAN+rVV10": [3.172], "rev-vdW-DF2": [3.17]}, "bonds_in_HSE06_Å": {"Mo–S": [2.39]}, "band_gap_eV": {"HSE06": 2.22, "screened hybrid": 2.75, "r²SCAN+rVV10": 1.77, "rev-vdW-DF2": 1.73, "r²SCAN+rVV10 with spin–orbit coupling": 1.73, "G₀W₀ from r²SCAN, on HSE06's structure": 2.49}, "valence_band_from_the_vacuum_eV": {"HSE06": -6.38, "screened hybrid": -6.66, "r²SCAN+rVV10": -6.16, "rev-vdW-DF2": -6.16, "r²SCAN+rVV10 with spin–orbit coupling": -6.12}, "static_screening_length_in_r²SCAN+rVV10_Å": 42.2, "formation_energy_eV_per_formula_unit": {"HSE06": -2.92, "r²SCAN+rVV10": -2.78, "rev-vdW-DF2": -2.68}}, "formation_energy_when_neutral_eV": {"from diamond-structure Ge": {"HSE06": 2.79, "r²SCAN+rVV10": 2.71, "rev-vdW-DF2": 2.48}}, "energy_released_as_the_free_neutral_atom_joins_the_sheet_eV": {"HSE06": 0.93, "r²SCAN+rVV10": 1.35, "rev-vdW-DF2": 1.35}, "charge_with_the_Fermi_level_at_mid_gap": {"HSE06": "+1 or 0", "screened hybrid": "+1 or 0", "r²SCAN+rVV10": "+1 or 0", "rev-vdW-DF2": "+1 or 0"}, "charges_stable_within_the_gap": {"HSE06": [2, 1, 0], "screened hybrid": [2, 1, 0]}, "charge_transition_levels": [{"transition": "(+2/+1)", "from_the_vacuum_eV": {"HSE06": -6.06, "screened hybrid": -6.12, "r²SCAN+rVV10": -6.11, "rev-vdW-DF2": -6.16, "r²SCAN+rVV10 with spin–orbit coupling": -6.11}, "above_the_valence_band_eV": {"HSE06": 0.31, "screened hybrid": 0.54, "r²SCAN+rVV10": 0.05, "rev-vdW-DF2": 0.0, "r²SCAN+rVV10 with spin–orbit coupling": 0.01}, "below_the_conduction_band_eV": {"HSE06": 1.91, "screened hybrid": 2.21, "r²SCAN+rVV10": 1.72, "rev-vdW-DF2": 1.72, "r²SCAN+rVV10 with spin–orbit coupling": 1.72}}, {"transition": "(+1/0)", "from_the_vacuum_eV": {"HSE06": -5.17, "screened hybrid": -5.27, "r²SCAN+rVV10": -5.27, "rev-vdW-DF2": -5.3, "r²SCAN+rVV10 with spin–orbit coupling": -5.27}, "above_the_valence_band_eV": {"HSE06": 1.2, "screened hybrid": 1.38, "r²SCAN+rVV10": 0.89, "rev-vdW-DF2": 0.86, "r²SCAN+rVV10 with spin–orbit coupling": 0.85}, "below_the_conduction_band_eV": {"HSE06": 1.02, "screened hybrid": 1.37, "r²SCAN+rVV10": 0.88, "rev-vdW-DF2": 0.87, "r²SCAN+rVV10 with spin–orbit coupling": 0.88}}, {"transition": "(0/-1)", "caution": "Some of these results are doubtful; see the notes after them.", "from_the_vacuum_eV": {"HSE06": -3.68, "screened hybrid": -3.71, "r²SCAN+rVV10": -3.85, "rev-vdW-DF2": -4.08, "r²SCAN+rVV10 with spin–orbit coupling": -3.85}, "above_the_valence_band_eV": {"HSE06": 2.69, "screened hybrid": 2.95, "r²SCAN+rVV10": 2.31, "rev-vdW-DF2": 2.08, "r²SCAN+rVV10 with spin–orbit coupling": 2.27}, "below_the_conduction_band_eV": {"HSE06": -0.47, "screened hybrid": -0.2, "r²SCAN+rVV10": -0.54, "rev-vdW-DF2": -0.36, "r²SCAN+rVV10 with spin–orbit coupling": -0.54}, "notes_on_the_results": {"caution": ["At the charge -1 the carrier is lower when spread over the cell in HSE06 and r²SCAN+rVV10, where a higher state that holds it is counted."]}}], "agreement_of_the_methods": "HSE06, r²SCAN+rVV10 and rev-vdW-DF2 agree on the sign of the formation energy from the elements, and span 0.31 eV, or 11% of the largest. HSE06, screened hybrid, r²SCAN+rVV10 and rev-vdW-DF2 agree on its charge at mid-gap, though a level lies close to there. From the vacuum, the 4 functionals' (+2/+1) levels span 0.10 eV, or 5% of HSE06's gap. From the vacuum, the 4 functionals' (+1/0) levels span 0.13 eV, or 6% of HSE06's gap. From the vacuum, the 4 functionals' (0/-1) levels span 0.40 eV, or 18% of HSE06's gap.", "states": [{"charge": 2, "method": "HSE06", "net_spin_μB": 0, "structure": "One Ge lies 1.53 Å beyond the sheet's outer plane of atoms, in line with a site of Mo along the normal, with 3 S at 2.43 Å and 1 Mo at 3.03 Å.", "Bader_charges_e": ["Ge +1.07"], "one_electron_levels_in_the_gap_eV": {"HSE06": ["1.89 (×2): empty, 41% on Mo, 34% on S, 25% on Ge", "2.02: empty, 78% on Mo, 20% on S"], "r²SCAN+rVV10 with spin–orbit coupling": ["1.33 (×2): empty", "1.41 (×2): empty", "1.51 (×2): empty", "1.66 (×2): empty", "1.72 (×2): empty"]}, "charge_correction_eV": 3.33, "nearest_atoms": ["Ge 0.00 0.00 3.15", "S 0.00 1.91 1.65", "S 1.65 -0.95 1.65", "S -1.65 -0.95 1.64", "Mo 0.00 0.00 0.12"]}, {"charge": 1, "method": "HSE06", "net_spin_μB": 1, "structure": "One Ge lies 1.89 Å beyond the sheet's outer plane of atoms, bridging two atoms, with 2 S at 2.45 Å.", "largest_moments_μB": ["Ge 0.66"], "Bader_charges_e": ["Ge +0.72"], "one_electron_levels_in_the_gap_eV": {"HSE06": ["0.66: up, filled, 60% on Ge, 22% on S, 18% on Mo", "2.02: up, empty, 54% on Mo, 27% on S, 19% on Ge", "2.06: down, empty, 41% on Mo, 34% on S, 26% on Ge", "2.14: down, empty, 72% on Mo, 20% on S, 7% on Ge"], "r²SCAN+rVV10 with spin–orbit coupling": ["0.60: filled", "1.50: empty", "1.54: empty", "1.62: empty"]}, "charge_correction_eV": 0.88, "nearest_atoms": ["Ge 0.00 0.00 3.46", "S -0.64 1.45 1.59", "S 0.94 -1.28 1.59", "S -2.26 -1.31 1.57", "S 2.52 1.45 1.57", "Mo -0.67 -0.39 0.04"]}, {"charge": 0, "method": "HSE06", "net_spin_μB": 2, "structure": "One Ge lies 2.30 Å beyond the sheet's outer plane of atoms, in line with a site of S along the normal, with 1 S at 2.30 Å.", "largest_moments_μB": ["Ge 1.28", "Mo 0.16", "Mo 0.16", "Mo 0.16", "S 0.11"], "Bader_charges_e": ["Ge +0.32"], "one_electron_levels_in_the_gap_eV": {"HSE06": ["1.14 (×2): up, filled, 63% on Ge, 19% on S, 18% on Mo"], "r²SCAN+rVV10 with spin–orbit coupling": ["0.92: filled", "1.00: filled"]}, "nearest_atoms": ["Ge 0.00 0.00 3.85", "S 0.00 0.00 1.55", "S 3.15 0.00 1.55", "S 1.57 -2.73 1.55", "S 1.58 2.73 1.55", "S -1.57 -2.73 1.55", "S -3.15 0.00 1.55", "S -1.58 2.73 1.55"], "next_states_found": [{"higher_by_eV": {"HSE06": 0.19}, "net_spin_μB": 0, "structure": "One Ge lies 2.29 Å beyond the sheet's outer plane of atoms, in line with a site of S along the normal, with 1 S at 2.29 Å."}, {"higher_by_eV": {"HSE06": 0.23}, "net_spin_μB": 2, "structure": "One Ge lies 1.96 Å beyond the sheet's outer plane of atoms, bridging two atoms, with 2 S at 2.46 Å."}]}, {"charge": -1, "method": "HSE06", "net_spin_μB": 1, "structure": "One Ge lies 1.89 Å beyond the sheet's outer plane of atoms, bridging two atoms, with 2 S at 2.37 Å.", "largest_moments_μB": ["Mo 0.40", "Mo 0.19", "Ge 0.13", "Mo 0.12", "Mo -0.07", "Mo -0.05"], "Bader_charges_e": ["Ge +0.46"], "one_electron_levels_in_the_gap_eV": {"HSE06": ["1.63: up, filled, 36% on Ge, 35% on Mo, 28% on S", "1.82: up, filled, 56% on Mo, 30% on S, 15% on Ge", "0.00: down, filled, 59% on Mo, 40% on S", "1.74: down, filled, 39% on Ge, 31% on Mo, 29% on S"], "r²SCAN+rVV10 with spin–orbit coupling": ["1.35: filled", "1.49: filled", "1.61: filled"]}, "charge_correction_eV": 0.76, "nearest_atoms": ["Ge 0.00 0.00 3.44", "S -0.77 1.30 1.62", "S 0.74 -1.32 1.61", "S 2.32 1.34 1.57", "S -2.42 -1.39 1.54", "Mo -0.87 -0.50 -0.02"]}], "lowest_neutral_shapes_of_the_search": [{"method": "r²SCAN+rVV10, roughly, in the small cell", "above_the_lowest_eV": 0.0, "net_spin_μB": 2, "structure": "One Ge lies 2.29 Å beyond the sheet's outer plane of atoms, in line with a site of S along the normal, with 1 S at 2.28 Å."}, {"method": "r²SCAN+rVV10, roughly, in the small cell", "above_the_lowest_eV": 0.24, "net_spin_μB": 0, "structure": "One Ge lies 1.82 Å beyond the sheet's outer plane of atoms, bridging two atoms, with 2 S at 2.36 Å."}], "run_times": ["r²SCAN+rVV10 single point in our DFT code (48 atoms): 16 s on 4 vCPUs (AMD EPYC).", "r²SCAN+rVV10 rough relaxations of the search, up to eight in turn, in our DFT code, 16 runs (49 atoms): 127 to 4,238 s each on 4 vCPUs (AMD EPYC, Intel Xeon).", "relaxations with a learned potential, and not DFT (49 atoms): 9 s on one shared H100.", "relaxations with the learned potential PET-MAD, and not DFT (49 atoms): 65 s on 16 vCPUs (Intel Xeon).", "r²SCAN+rVV10 single point in our DFT code, 6 runs (108 to 109 atoms): 25 to 143 s each on 16 vCPUs (AMD EPYC, Intel Xeon).", "r²SCAN+rVV10 relaxation in our DFT code, 12 runs (109 atoms): 39 to 369 s each on 16 vCPUs (AMD EPYC, AMD EPYC 9755, Intel Xeon).", "HSE06 single point in our DFT code (108 atoms): 13 s on one H200.", "HSE06 relaxation in our DFT code, 10 runs (109 atoms): 15 to 40 s each on one H100.", "HSE06 relaxation in our DFT code, 4 runs (109 atoms): 124 to 264 s each on 16 vCPUs (AMD EPYC, Intel Xeon).", "HSE06 search for a lower electronic state in our DFT code, 6 runs (109 atoms): 25 to 293 s each on one H100.", "r²SCAN+rVV10 search for a lower electronic state in our DFT code, 6 runs (109 atoms): 117 to 2,120 s each on 16 vCPUs (AMD EPYC, Intel Xeon).", "screened hybrid single point in our DFT code (108 atoms): 22 s on one H200.", "screened hybrid single point with a search for a lower electronic state in our DFT code, 4 runs (109 atoms): 28 to 87 s each on one H100.", "rev-vdW-DF2 single point in our DFT code (108 atoms): 21 s on 16 vCPUs (AMD EPYC).", "rev-vdW-DF2 relaxation with a search for a lower electronic state in our DFT code, 4 runs (109 atoms): 67 to 236 s each on 16 vCPUs (AMD EPYC, Intel Xeon).", "r²SCAN+rVV10 spin–orbit single point in our DFT code (108 atoms): 10 s on one H200.", "r²SCAN+rVV10 spin–orbit single point with a search for a lower electronic state in our DFT code, 4 runs (109 atoms): 16 to 36 s each on one H100."]}